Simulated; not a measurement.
{"formula": "AlP", "space_group": "F-43m", "property": "the elastic constants, and the bulk, shear and Young's moduli", "method": {"name": "small strains, starting from the crystal as relaxed in RPBE", "program": "our DFT code", "run_in": "RPBE", "as_run": ["Our DFT code strained the relaxed crystal, in RPBE."], "in_general": "The cell is strained slightly along each independent direction, its atoms are relaxed, and the elastic constants are read from the stresses, in the ground state's own method and magnetic order. The moduli are Hill's means for a dense polycrystal at 0 K. They say how a perfect crystal gives at first, and nothing of when it yields or breaks. Our DFT code, VASP or ABINIT gives the forces and stresses, and our own scripts fit the constants to them. Outside our DFT code they also relax the atoms, and they correct VASP's stress for its cutoff."}, "notes": ["Our DFT code strained the relaxed crystal, in RPBE."], "structure": {"cell": {"a": 5.544}, "sites": [["Al", "4a", 0, 0, 0], ["P", "4c", 0.25, 0.25, 0.25]], "relaxed_in": "RPBE", "starting_structure": "a measured one from the Crystallography Open Database"}, "values": {"bulk_modulus_in_GPa": 79, "shear_modulus_in_GPa": 47, "Young's_modulus_in_GPa": 117}, "notes_on_the_results": {"notes": ["Elastic constants in GPa (atoms relaxed under strains of about 1%): C₁₁ = 122, C₁₂ = 57.2, C₄₄ = 60.0.", "A polycrystal, by Hill's mean: bulk modulus 78.8 GPa, shear modulus 46.8 GPa, Young's modulus 117 GPa, Poisson's ratio 0.25."]}, "run_times": {"this_calculation": ["Our DFT code, RPBE relaxation in a fixed cell for the elastic constants, 2 runs (2 atoms, 432 k-points, 3 steps): 3 to 7 s each on 4 vCPUs (Intel Xeon)."]}}